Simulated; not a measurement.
{"formula": "Tl2VSe2F", "space_group": "P2_1/m", "property": "refractive index and optical absorption", "method": {"name": "r²SCAN by independent particles, moved to HSE06's gap, without excitons, local fields, phonons or spin–orbit coupling", "program": "dft", "known_error": "We have no test on magnets, and in our tests on 54 other crystals with direct gaps over 1.2 eV, it missed the refractive index measured below the gap by 3% on average."}, "notes": ["HSE06 can hold up moments and open a false gap in a compound that is really a metal, as many with one d electron or a mixed valence are.", "The onsets share the error of HSE06's gap. In our tests on 44 magnetic insulators of 3d metals, HSE06 missed the measured gap, mostly an edge of absorption, by 0.7 eV on average, and was usually too wide.", "Coordinates of k are in the reciprocal axes of the conventional cell.", "The remaining notes are on the crystal's structure and ground state.", "r²SCAN can choose the wrong magnetic order, or give one to a crystal that really has none."], "caution": "Some of these results are doubtful; see the notes after them.", "values": {"refractive_index_at_long_wavelengths": 3.07, "electronic_permittivity": 9.41, "refractive_index_at_589_nm": 2.69, "refractive_index_at_589_nm_by_polarisation": {"along b": 2.59, "nearly perpendicular to the bc plane": 2.83, "at 8° from c": 3.03}, "birefringence_at_long_wavelengths": 0.338, "birefringence_at_589_nm": 0.446, "abbe_number": null, "onset_of_direct_absorption_at_1_per_μm_eV": 1.35, "onset_above_band_gap_eV": 0.11, "onset_of_direct_absorption_at_10_per_μm_eV": 1.62, "direct_absorption_at_589_nm_per_μm": 33, "efficiency_of_an_ideal_solar_cell_0.5_μm_thick_by_direct_absorption_percent": 29.9}, "structure": {"cell": {"a": 6.348, "b": 3.846, "c": 11.4, "beta": 96.71}, "sites": [["Tl", "2e", 0.084, 0.25, 0.3122], ["Tl", "2e", 0.3501, 0.25, 0.6212], ["V", "2e", 0.7172, 0.25, 0.998], ["Se", "2e", 0.0638, 0.25, 0.8904], ["Se", "2e", 0.4442, 0.25, 0.1389], ["F", "2e", 0.6873, 0.25, 0.5402]], "relaxed_in": "r²SCAN", "starting_structure": "a calculated one, made by putting other elements into a structure from the Materials Project or the Crystallography Open Database and relaxing it with the learned potential PET-OMat"}, "ground_state": {"method": "r²SCAN", "program": "dft", "energy_above_hull_meV_per_atom": 110, "magnetic_order": "ferromagnetic", "kind_of_order_is_decided_in_this_method": false}, "notes_on_the_results": {"notes": ["Every transition is moved up by 0.86 eV, which makes the least direct gap 1.35 eV, as in HSE06. The band gap in HSE06 is 1.24 eV, and without phonons nothing is absorbed between the two.", "The transition across r²SCAN's least direct gap, at a point near k = (0.09, 0.09, −0.12), is weak: its Kane energy 2|p|²/m is 0.13 eV, as a mean over polarisations. The first transition at that point whose mean Kane energy is 1 eV or more lies 1.98 eV higher.", "The polarisations' onsets lie close together: their spread, from where one reaches 1 per μm to where all do, is 0.02 eV.", "Up to 8 eV, the mean ε₂, smoothed by 0.1 eV, has peaks of 8.3 at 2.0 eV and 12 at 5.0 eV.", "Light of 589 nm lies above the direct gap, so the index there is the real part of a complex one, which we haven't tested and which can change fast with the wavelength. The mean index doesn't rise from 656 nm to 486, where it is 3.76 and 2.95, so it has no Abbe number.", "Sunlight (AM1.5G) offers 38.2 mA/cm² above the band gap of 1.24 eV, of which a film 500 nm thick on a mirror, with no reflection at its front, absorbs 34.7 by direct transitions. With only the radiative loss of a perfect absorber with that gap, a film's efficiency would be 29.9%. That is as uncertain as the absorption near the edge.", "The shift exceeds the gap that it corrects, so the strength of the absorption near the edge is uncertain. Where that absorption is strong, the index is uncertain too, even at long wavelengths. In a magnet one shift for all transitions is crude, and those within an ion's own shell, which colour many such crystals, are missing. If p, d or f levels of Tl form a band edge, spin–orbit coupling mixes them, which can brighten a weak or forbidden transition, though not one that parity forbids.", "The remaining notes are on the crystal's structure and ground state.", "The crystal's relaxation began in space group P-3m1 with 6 atoms in the primitive cell, and didn't keep that symmetry.", "The magnetic order is undecided, since an order that lay near or below parallel spins in rougher runs has no final run on this structure.", "Without a U, the gap in r²SCAN of a compound with moments on an open d shell can be several times too narrow."]}, "run_times": {"this_property": ["HSE06 single point with band energies, 2 runs (12 atoms, 30 k-points, bands at 12 k-points, spin-polarised): 76 to 77 s each on 16 vCPUs.", "PBEsol+U single point (12 atoms, 12 k-points, spin-polarised): 49 s on 4 vCPUs (AMD EPYC).", "PBEsol+U search for the lowest filling of the orbitals (12 atoms, 12 k-points, spin-polarised, light settings): 3.0 min on 4 vCPUs (AMD EPYC).", "PBEsol+U single point, 7 runs (12 atoms, 12 k-points, spin-polarised): 7 to 12 s each on 4 vCPUs (AMD EPYC), summing to 66 s.", "r²SCAN single point with independent-particle optics (12 atoms, 144 k-points, 72-point k-mesh for the optics, 142 bands, k·p interpolation between the k-points, spin-polarised): 21 s on 16 vCPUs (AMD EPYC).", "r²SCAN single point with independent-particle optics (12 atoms, 144 k-points, 1 k-point for the optics, 26 empty bands, spin-polarised): 27 s on 16 vCPUs (AMD EPYC).", "Together these used 73 vCPU-minutes."]}}